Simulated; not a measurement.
{"formula": "HfS2", "space_group": "P6_3/mmc", "property": "point defect", "of": {"defect": "Nb on Hf's site"}, "method": {"name": "r²SCAN+rVV10 supercell at one k-point, searched from several starting structures in PBEsol, corrected for its size, and set against HSE06's band edges", "program": "VASP 6.6.1, with our DFT code for the band edges and the permittivity, and pydefect 0.10.1 for the correction", "known_error": "Twenty donors' levels were 0.15 eV from measured ones on average, but the seven deeper than 0.1 eV were 0.4 off and the worst 1.4; formation energies were 0.5 eV off for Schottky and Frenkel pairs, nearly all in halides, and a like calculation of neutral oxygen vacancies was 0.8 eV off."}, "notes": ["Charges from +1 to −1 were calculated, in a supercell of 54 atoms whose images lie 10.9 Å apart. There, at one mean-value k-point, away from Γ, VASP relaxed ten defect structures with PBEsol, and then, with r²SCAN+rVV10, the best at each charge that the defect held. A relaxation stops, often at its first step in the second functional, once it is predicted to gain under 4 meV more in the first or 8 meV in the second, and that gain is counted. One that runs out of steps may have up to 50 meV left. The size correction (after Kumagai and Oba) uses a static permittivity of 4 to 32 by axis.", "Where Nb has a partly filled d or f shell, its levels are less sure, since r²SCAN misplaces such a shell.", "Each charge's spin was chosen at a k-point that splits degenerate levels, and in PBEsol unless another came close there, so a higher one may be the true one. Only the nearest neighbours are listed, so longer bonds may be left out.", "The remaining notes are on the crystal's structure and ground state.", "The gap in r²SCAN+rVV10 is typically 20 to 30% too narrow, by our tests."], "caution": "The crystal's structure or ground state is in some doubt; see the notes after the results.", "structure": {"cell": {"a": 3.63, "c": 12.9}, "sites": [["Hf", "2a", 0, 0, 0], ["S", "4f", "1/3", "2/3", 0.1114]], "relaxed_in": "r²SCAN+rVV10", "starting_structure": "a calculated one from the Alexandria database"}, "values": {"host_band_gap_eV": 1.88, "stable_charges": [1, 0, -1], "transition_levels": [{"charges": "+1/0", "above_valence_band_eV": 1.04, "below_conduction_band_eV": 0.84}, {"charges": "0/-1", "above_valence_band_eV": 1.55, "below_conduction_band_eV": 0.33}], "formation_energy_with_fermi_level_at_valence_band_top_eV": {"+1": -0.18, "0": 0.86, "-1": 2.41}, "formation_energy_with_fermi_level_in_mid_gap_eV": 0.76, "growth_for_these_energies": {"favours_the_defect": "most", "chemical_potentials_from_elements_at_0_K_eV": {"Nb": -3.15, "Hf": -4.82}, "in_equilibrium_with": ["solid NbS₂ from the Materials Project"]}, "unpaired_electrons": {"+1": 0, "0": 1, "-1": 2}, "capture_of_a_carrier": {"charge_before": 0, "captures": "hole", "zero_phonon_line_eV": 1.04, "relaxation_energy_eV": 0.34, "mean_phonon_energy_meV": 34, "huang_rhys_factor": 10.2, "classical_barrier_to_nonradiative_capture_eV": 0.36, "emission_peak_if_radiative_eV": 0.7, "emission_width_at_300_K_eV": 0.33}}, "ground_state": {"method": "r²SCAN+rVV10", "program": "our DFT code", "energy_above_hull_meV_per_atom": 26, "magnetic_order": "none"}, "notes_on_the_results": {"notes": ["Aligned by the mean electrostatic potential, HSE06's valence-band top lies 0.31 eV below r²SCAN+rVV10's, and its conduction-band bottom 0.19 eV above r²SCAN+rVV10's, whose gap is 1.37 eV with the supercell's settings. These values leave out spin–orbit coupling, which narrows the ground state's gap by 0.03 eV. Unless it is said below, a deep level stays put while those edges move, so its depth changes by that edge's shift.", "At a charge of +1, it has 6 S at 2.45 to 2.51 Å, where Hf had 6 S at 2.54 Å. At a charge of 0, with one unpaired electron and 80% of the atoms' spin on one Nb, it has 6 S at 2.49 to 2.55 Å, where Hf had 6 S at 2.54 Å. At a charge of −1, with two unpaired electrons and 74% of the atoms' spin on one Nb, it has 6 S at 2.53 to 2.58 Å, where Hf had 6 S at 2.54 Å.", "At a charge of 0 the defect can capture a hole from the valence-band top, which frees 1.04 eV. The atoms then move, by 1.8 amu^½ Å in mass-weighted distance, and give 0.34 eV to phonons, so the emission peaks at 0.70 eV. Of that relaxation, 0.21 eV is the correction for the cell's size, mostly for the ions' polarisation beyond it. The motion and its forces are only those within the cell. By the forces that set off that motion, the phonons' mean energy is 34 meV, and so the Huang–Rhys factor is 10. That makes the band 0.25 eV wide at half its height in the cold, and 0.33 eV at 300 K. The two states' parabolas cross 0.36 eV up, which is the classical barrier to capture without light. Any error in HSE06's gap passes into these energies. Stiff modes rule the phonons' mean energy, so the Huang–Rhys factor is a lower bound. In our tests in GaN, this method's emission peaks were 0.15 to 0.9 eV too low.", "With the Fermi level less than 0.18 eV above the valence-band top its energy is below zero, so it would form until it had pushed the Fermi level back.", "The remaining notes are on the crystal's structure and ground state.", "The crystal lies 26 meV per atom above another structure of this formula, in space group P-3m1."]}, "run_times": {"this_property": ["Our DFT code, r²SCAN single point, 2 runs (6 atoms): 3 s (98 k-points) and 3 s (300 k-points) on 4 vCPUs (AMD EPYC).", "Our DFT code, r²SCAN single point with band energies, 3 runs (6 atoms): from 4 s (98 k-points, bands at 35 k-points) to 8 s (192 k-points, bands at 4 k-points) on 4 vCPUs (AMD EPYC), summing to 17 s.", "Our DFT code, HSE06 single point with band energies (6 atoms, 192 k-points, bands at 1 k-point): 39 s on 16 vCPUs (AMD EPYC).", "Our DFT code, r²SCAN DFPT Γ-point phonons, permittivity and Born charges with their ground state (6 atoms, 192 k-points, 576-point k-mesh for the density and further k-points of its own for the field's response): 39 s on 16 vCPUs (AMD EPYC).", "pydefect, finite-size charge corrections, 12 runs: 2 to 3 s each on 4 vCPUs, summing to 30 s.", "Its runs, timed or not, include those on the perfect crystal, and any on an element, but not those behind its hull of competing phases."]}}